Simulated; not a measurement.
{"formula": "Sr4NiO6", "space_group": "R-3c", "property": "magnetic ground state among collinear orders", "method": {"name": "r²SCAN+U (U = 2.4 eV on Ni)", "program": "dft", "known_error": "On oxides and halides with a U in our tests, it told rightly whether a magnet has a net moment or is an antiferromagnet in 158 of 184, missed measured ordered moments by 0.3 μB on average, and gave an order to 10 of 11 that really have none. Its competing phases and elements may have used one too. Put on one zero, their energies agreed within 0.13 meV per atom in nine of ten, but about one magnetic run in fifty ended in another state."}, "notes": ["In a compound of low-spin Fe, Co or Ni without moments, the gap in r²SCAN+U can be too wide as well as too narrow."], "values": {"magnetic_order": "none", "kind_of_order_is_decided_in_this_method": true, "net_moment_μB_per_formula_unit": 0.0}, "structure": {"cell": {"a": 9.574, "c": 11.827}, "sites": [["Sr", "6a", 0, 0, 0.25], ["Sr", "18e", 0.3717, 0, 0.25], ["Ni", "6b", 0, 0, 0], ["O", "36f", 0.0244, 0.1775, 0.4051]], "relaxed_in": "r²SCAN+U (U = 2.4 eV on Ni)", "starting_structure": "a guess, made by putting other elements into another crystal's structure, and relaxing or resizing it with learned potentials"}, "ground_state": {"method": "r²SCAN+U", "program": "dft", "energy_above_hull_meV_per_atom": 18}, "notes_on_the_results": {"notes": ["No lower state came from starting with parallel spins."]}}